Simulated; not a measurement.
{"formula": "Fe13Co3", "space_group": "Amm2", "property": "magnetocrystalline anisotropy and orbital moments", "method": {"name": "r²SCAN with spin–orbit coupling, in the projected form, by second variation, summed by tetrahedra, without the spins' canting", "program": "dft", "known_error": "On 20 ferromagnetic metals in our tests, given their measured structures and orders, it had the measured easy direction for 16 and the anisotropy constant within a factor of two for 10, but another order can reverse its sign. r²SCAN has no unique form for spins that can tilt. On 60 random magnets with small cells, in the DFT code but with smearing, older PAW data and coarser k-meshes, the spin–orbit part in its multicollinear form, which we trust less, differed from the projected form's by a median of 21%, and had the other sign for 6."}, "notes": ["The anisotropy is for 0 K, and includes the dipolar energy. We haven't tested the orbital moments against measurements.", "An element's sites are numbered as they come in the structure.", "The remaining notes are on the crystal's structure and ground state.", "r²SCAN puts the magnetic metals Cr, Fe and Co too low in energy beside many of their compounds, so one that has been made can seem unstable, most of all where that element is among its competing phases.", "r²SCAN can give a metal moments that are too large, or that the real one lacks, and can choose the wrong order."], "caution": "Some of these results are doubtful; see the notes after them.", "values": {"anisotropy_constant_MJ_per_m3": 0.019, "anisotropy_energy_meV_per_magnetic_atom": 0.0014, "easy_axis": "b", "hard_axis": "c", "direction_is_clear_of_the_k_point_error": false, "spin_magnetisation_T": 2.51, "orbital_moments_μB": {"spins along b": {"Fe1": 0.05, "Fe2": 0.05, "Fe3": 0.049, "Fe4": 0.051, "Fe5": 0.048, "Fe6": 0.048, "Fe7": 0.048, "Co1": 0.075, "Co2": 0.069}, "spins along a": {"Fe1": 0.048, "Fe2": 0.05, "Fe3": 0.047, "Fe4": 0.049, "Fe5": 0.048, "Fe6": 0.048, "Fe7": 0.049, "Co1": 0.074, "Co2": 0.07}}}, "structure": {"cell": {"a": 5.68, "b": 8.063, "c": 8.054}, "sites": [["Fe", "2a", 0, 0, 0], ["Fe", "2a", 0, 0, 0.4927], ["Fe", "2b", 0.5, 0, 0.4933], ["Fe", "4c", 0.2517, 0, 0.7469], ["Fe", "4d", 0, 0.2475, 0.2462], ["Fe", "4e", 0.5, 0.2458, 0.2454], ["Fe", "8f", 0.2518, 0.248, 0.9955], ["Co", "2b", 0.5, 0, 0.9959], ["Co", "4c", 0.2508, 0, 0.245]], "relaxed_in": "r²SCAN", "starting_structure": "a calculated one from the Alexandria database"}, "ground_state": {"method": "r²SCAN", "program": "dft", "energy_above_hull_meV_per_atom": 13, "magnetic_order": "ferromagnetic"}, "notes_on_the_results": {"notes": ["Spin–orbit coupling is added to the collinear state by second variation. In r²SCAN the spin moments within atomic spheres are Fe1 2.78, Fe2 2.83, Fe3 2.82, Fe4 2.82, Fe5 2.82, Fe6 2.77, Fe7 2.75, Co1 1.97, Co2 1.93 μB. The magnetic atoms are taken to be those of Fe1, Fe2, Fe3, Fe4, Fe5, Fe6, Fe7, Co1 and Co2.", "The easiest direction comes out as b. Spins along a cost 0.0014 meV per magnetic atom more, and along c, the hardest, 0.0100. The barrier between the first two is K = 0.0189 MJ/m³, to within about 0.0234 from the k-points and how they are summed. K is too near its error, so which direction is easier isn't settled.", "In meV per magnetic atom, the energy along a less that along b is made of +0.0006 from spin–orbit coupling in second variation with smearing, +0.0014 from removing the smearing and −0.0007 from the dipolar fields between the atoms (without a sample's shape). Half the change in each element's spin–orbit energy is Fe +0.0052, Co −0.0047. That splits what two elements cause together equally between them, and would add up to the first part if second order were exact. The shares leave out what removing the smearing adds, so they are at best a rough guide to which element causes the anisotropy.", "Orbital moments are means over a site's atoms, projected on orthogonalised (Löwdin) atomic orbitals, in second variation, and positive where parallel to the atom's spin.", "The anisotropy field 2|K|/M would be 0.0190 T and the hardness 0.06, but no field, magnetic hardness or energy product is given as a value, since K's sign isn't settled.", "The elements' parts nearly cancel, so second variation may be far off a self-consistent result.", "The dipolar part is summed over the spin density of the run without spin–orbit coupling. It leaves out each atom's field on itself, taking an atom to be all the points that lie nearest to it.", "In its projected form, r²SCAN sees the spin density only along the direction that is being tested, so a tilt of the spins away from that direction has no exchange field. Symmetry lets the spins cant when they lie along some of these directions. The projected form leaves out the energy of that canting, which can exceed the whole anisotropy, and reverse its sign.", "The finest k-mesh has 2,000 points. The directions' energies are summed on it by tetrahedra, which have no smearing but converge more slowly with the k-mesh. The density, the spin and orbital moments and the elements' shares have a Gaussian smearing of 0.1 eV. The PAW data and the cutoff, of 561 eV, are the defaults of the DFT code.", "The remaining notes are on the crystal's structure and ground state.", "Another structure of this formula, one from the Materials Project in space group P4/mmm, lies 6 meV per atom below the crystal."]}, "run_times": {"this_property": ["r²SCAN single point (16 atoms, 250 k-points, spin-polarised): 41 s on 8 vCPUs (Intel Xeon).", "NumPy and SciPy, dipolar sum over the spin density: 7 s on 8 vCPUs (Intel Xeon).", "r²SCAN single point with force-theorem magnetic anisotropy, continued from the converged state (16 atoms, 250 k-points, 2,000-point k-mesh for the non-self-consistent bands, spin-polarised): 10 min on 8 vCPUs (Intel Xeon).", "Together these used 90 vCPU-minutes."]}}